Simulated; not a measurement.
{"formula": "CsTaWO6", "space_group": "Imma", "property": "electric field gradients and quadrupole couplings", "method": {"name": "r²SCAN", "program": "dft", "known_error": "In our tests on 74 crystals, 83 quadrupole couplings of various elements lay typically 10% from the measured ones, and within 25% four times in five, though small ones can be far off."}, "notes": ["The gradients are for atoms at rest. Vzz is the tensor's principal value of largest size. A coupling is the size of eQVzz/h, for the isotope's tabulated quadrupole moment Q (Stone, IAEA, INDC(NDS)-0833, 2021). A site's number counts its element's sites in the structure's order.", "Spin–orbit coupling is left out, which can move the gradients at and beside Ta and W. In our tests it moved some heavy elements' by next to nothing, and Bi's in Bi₂Se₃ by over half.", "We haven't compared a gradient at W with measurement, so the known error doesn't cover it.", "The remaining notes are on the crystal's structure and ground state.", "In a wide-gap oxide of Ti, V, Nb, Ta, Mo or W, the gap in r²SCAN is typically 0 to 15% below the measured edge of absorption, by our tests.", "With spin–orbit coupling a gap in r²SCAN is usually too narrow, so it needn't be nearer the real one than the gap without."], "caution": "Some of these results are doubtful; see the notes after them.", "structure": {"cell": {"a": 7.31, "b": 7.376, "c": 10.401}, "sites": [["Cs", "4e", 0, 0.25, 0.6276], ["Ta", "4a", 0, 0, 0], ["W", "4c", 0.25, 0.25, 0.25], ["O", "4e", 0, 0.25, 0.3075], ["O", "4e", 0, 0.25, 0.9366], ["O", "16j", 0.1895, 0.0686, 0.1275]], "relaxed_in": "r²SCAN", "starting_structure": "a calculated one from the Materials Project"}, "values": {"sites": {"Cs": {"Vzz_1e21_V_per_m2": 0.32, "asymmetry": 0.41, "isotope": "133Cs", "quadrupole_coupling_size_MHz": 0.027, "highest_NQR_line_MHz": 0.006}, "Ta": {"Vzz_1e21_V_per_m2": -15.2, "asymmetry": 0.51, "isotope": "181Ta", "quadrupole_coupling_size_MHz": 1164, "highest_NQR_line_MHz": 243}, "W": {"Vzz_1e21_V_per_m2": 14.5, "asymmetry": 0.53}, "O1": {"Vzz_1e21_V_per_m2": 3.32, "asymmetry": 0.07, "Vzz_axis": "along a", "isotope": "17O", "quadrupole_coupling_size_MHz": 2.05, "highest_NQR_line_MHz": 0.615}, "O2": {"Vzz_1e21_V_per_m2": -0.62, "asymmetry": 0.61, "Vzz_axis": "along c", "isotope": "17O", "quadrupole_coupling_size_MHz": 0.384, "highest_NQR_line_MHz": 0.108}, "O3": {"Vzz_1e21_V_per_m2": -1.9, "asymmetry": 0.84, "Vzz_axis": "at 76° to its shortest bond (to W)", "isotope": "17O", "quadrupole_coupling_size_MHz": 1.18, "highest_NQR_line_MHz": 0.32}}}, "ground_state": {"method": "r²SCAN", "program": "dft", "energy_above_hull_meV_per_atom": 7, "magnetic_order": "none"}, "notes_on_the_results": {"notes": ["By Löwdin's projections, O1's p orbital along the axis of Vzz holds 1.58 electrons, and the two across it 1.66 each on average; O2's p orbital along the axis of Vzz holds 1.66 electrons, and the two across it 1.64 each on average; O3's p orbital along the axis of Vzz holds 1.67 electrons, and the two across it 1.62 each on average. These counts move charge from anions to cations, so they compare only between sites with like neighbours, and to about 0.03 electron. In our tests an imbalance of under 0.2 electron followed the gradient poorly.", "Where the asymmetry is near 1, Vzz's sign and axis say little.", "The remaining notes are on the crystal's structure and ground state.", "The crystal lies 7 meV per atom above another structure of this formula, one from our own calculations in space group Ima2."]}, "run_times": {"this_property": ["r²SCAN single point with electric field gradients (18 atoms, 5×5×5 k-mesh): 26 s on 4 vCPUs (Intel Xeon).", "r²SCAN single point (18 atoms, 5×5×5 k-mesh): 36 s on 4 vCPUs (Intel Xeon).", "Together these used 4.1 vCPU-minutes."]}}